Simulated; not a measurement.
{"step": "Sc(MeCp)3* → Sc(MeCp)2* + (MeCp)*", "abbreviations": {"MeCp": "methylcyclopentadienyl, C6H7"}, "face": "Al₃Sc(111)", "about": "Part of a network of reactions for the thermal atomic layer deposition of Al3Sc on itself. The slab was cut from the crystal at rev-vdW-DF2's lattice (a = 4.094 Å), and is 7.3 Å thick, with its lowest 50% of atoms held and Al and Sc outermost. In rev-vdW-DF2 it had the lowest surface energy of 9 endings of 5 low-index faces that aren't polar, each in its smallest cell, at chemical potentials midway between those of the film's equilibria with its two neighbouring solids. In rev-vdW-DF2's tests of this slab with Cl, CO and an adatom, a finer k-mesh than the energies' moved an energy of adsorption by up to 0.03 eV (2.3%), a wider cell (where the site was the same) by 0.04 eV (2.8%), and more held layers by 0.11 eV (7.6%), where the percentages are of those energies' mean size.", "method": "Plane-wave PAW DFT in our DFT code. rev-vdW-DF2 made the structures and vibrations, from starts that learned potentials proposed, and r²SCAN+rVV10, optB88-vdW and RPBE are single points on those structures. optB88-vdW is close kin to rev-vdW-DF2, so their agreement shows little, and RPBE has no dispersion, so it binds large fragments too weakly. A star marks what is adsorbed. Each fragment is alone in its cell on a clean face, where a film that grows is crowded and rough. Energies are electronic, with no zero-point energy unless they say so. The slab is Al84Sc28, with its lowest 56 atoms held, in a cell of 2.03 nm² by 27.5 Å, with a dipole correction. Its k-mesh is 2×2 shifted for structures and 2×2 shifted for energies, which are extrapolated from a Gaussian smearing of 0.2 eV. Each energy had a search for lower electronic states. rev-vdW-DF2's also tested for a magnet, and the other methods have spin only where it found one. Wavenumbers are with the slab held still, so by the reduced mass the stretch of a bond to one of its atoms is too low, by up to about half where that atom is much the lighter. Reactants and products are each at their lowest found, and apart, from runs that aren't among those timed here. For a metal complex that any cycle doses, a whole silane, H2, O2, O3 and N2O, that is only among the forms in which it lands from the gas. Free molecules and solids were relaxed in rev-vdW-DF2 too, in cells and meshes of their own, and each method has one cutoff for them and the slab. Atoms count as bonded within 1.22 times the sum of their covalent radii plus 0.1 Å, and hollows of different stacking aren't told apart.", "search": "The learned potential PET-MAD began 64 scans, and refined the lowest. Another learned potential climbed from 32 copies of the lowest tops. DFT tried 4 of the lowest paths, and a lower one may exist. Moves between sites and conformers are taken to be faster than the step. One calculator jumped between all these structures, which is the likely cause of any warning on its trajectory's energy.", "known_errors": ["Against 15 barriers of small molecules on Ru, Rh, Ir and NiAl, derived from measurements (three are those of functionals that match molecular beams, one of them RPBE), the mean absolute error was 0.41 eV (46% of the mean size) in rev-vdW-DF2, 0.50 (55%) in r²SCAN+rVV10, 0.35 (39%) in optB88-vdW and 0.16 (18%) in RPBE. On average rev-vdW-DF2 put the 7 from the gas 0.56 eV (77%) too low, the 5 splittings on the surface 0.29 eV (31%) too low and the 3 recombinations 0.28 eV (22%) too high. In rev-vdW-DF2, 29 differences between them of over 0.2 eV (0.87 on average) were 58% off, and 86% had the right sign. So rev-vdW-DF2 missed our pass mark (0.2 eV and 25%, with differences under 50% off and 85% right in sign). RPBE met it. Trends between faces are barely tested. No measured case had a halogen, a precursor or a large ligand, or was on Mo or a silicide.", "In all 26 whole reactions that were checked against tabulated enthalpies (of metal halides, carbonyls and RuO₄), all four methods put the way from the gaseous precursor to the film too far uphill, by a mean 1.6 to 1.9 eV a molecule (47% to 57% of the mean size). Their spread doesn't show this error, and how it's shared among the steps is unknown.", "A random 162 steps were searched again on PET-MAD alone, about three times as hard and from another seed. In rev-vdW-DF2 its top was over 0.1 eV lower (about 14% of a typical barrier) in 24, and that much higher in 11. Only 10 of the lower ones were converged saddles that lead to the products, and those were at most 0.5 eV lower.", "As a test of the program alone, VASP made r²SCAN+rVV10 single points on the same structures for 1099 steps of smaller fragments without spin. Its barriers differed from our DFT code's by a mean 0.004 eV (0.6% of their mean size), and by at most 0.03."], "outcome": "On the lowest proposed path DFT couldn't converge this step's saddle, so the barrier is only an estimate, which may be too high or too low. The top is no stationary point: DFT relaxed it with its reacting coordinates held where PET-MAD's path was highest, and with springs on any other bond within the adsorbate that was about to part. ", "reaction_energy_eV": {"rev-vdW-DF2": -0.78, "r²SCAN+rVV10": -0.76, "optB88-vdW": -0.67, "RPBE": -0.15, "range": "0.63 eV, 107% of their mean size (0.11 eV without RPBE)", "signs": "agree"}, "in_rev-vdW-DF2": {"apart": {"Sc(MeCp)3*": "C to 1 Sc (×5)", "Sc(MeCp)2*": "Sc to 3 Al and 1 Sc; C to 1 Sc (×5)", "(MeCp)*": "C to 1 Sc (×5)"}, "at_the_top": {"bonds_to_the_slab_Å": {"C20–Al(s)": [2.49], "C24–Sc(s)": [2.5]}, "own_bonds_Å": {"Sc1–C6": 2.53, "C2–C6": 1.5, "Sc1–C7": 2.48, "C6–C7": 1.42, "Sc1–C9": 2.49, "C7–C9": 1.42, "Sc1–C11": 2.48, "C9–C11": 1.41, "Sc1–C13": 2.5, "C6–C13": 1.42, "C11–C13": 1.42, "C15–C19": 1.5, "C19–C20": 1.42, "C20–C22": 1.44, "C22–C24": 1.42, "C19–C26": 1.42, "C24–C26": 1.43, "Sc1–C32": 2.55, "C28–C32": 1.5, "Sc1–C33": 2.49, "C32–C33": 1.42, "Sc1–C35": 2.48, "C33–C35": 1.42, "Sc1–C37": 2.46, "C35–C37": 1.41, "Sc1–C39": 2.5, "C32–C39": 1.42, "C37–C39": 1.42}, "bader_charge_e": -0.5, "bader_charges_e": {"Sc1": 1.6, "C2": -0.03, "C6": -0.12, "C7": -0.17, "C9": -0.13, "C11": -0.16, "C13": -0.19, "C15": 0.02, "C19": -0.05, "C20": -0.24, "C22": -0.2, "C24": -0.21, "C26": -0.17, "C28": -0.03, "C32": -0.12, "C33": -0.17, "C35": -0.12, "C37": -0.17, "C39": -0.19}, "work_function_eV": {"clean": 4.43, "with_it": 3.59}, "d_band_centre_of_the_bonded_atoms_when_clean_eV": 1.96, "largest_move_of_a_slab_atom_Å": 0.16}}, "notes": ["Sc(MeCp)3* is taken as it lands from the gas, with no full bond from its Sc to the slab. A form with one may be much lower, and may be the one in which it lands on another face.", "Whatever has over nine atoms other than H is in a wider cell than the rest. Each energy is taken against its own cell's clean slab."], "run_times": ["a search for a fragment's poses with the learned potential PET-MAD (152 atoms): 3,182 s on 16 vCPUs (AMD EPYC).", "a search for a step's saddles with the learned potential PET-MAD (152 atoms): 5,645 s on 16 vCPUs (AMD EPYC).", "rev-vdW-DF2 search for a saddle and its ends in our DFT code, with the learned potential PET-MAD choosing the steps (152 atoms): 3,798 s on 16 vCPUs (AMD EPYC).", "rev-vdW-DF2 relaxation of a slab in our DFT code (112 atoms): 53 s on 16 vCPUs (AMD EPYC).", "rev-vdW-DF2 single point on a slab in our DFT code, with a search for lower electronic states, 3 runs (112 to 152 atoms): 47 to 405 s each on 16 vCPUs (AMD EPYC).", "r²SCAN+rVV10 single point on a slab in our DFT code, with a search for lower electronic states, 2 runs (112 to 152 atoms): 137 to 153 s each on 16 vCPUs (AMD EPYC).", "optB88-vdW single point on a slab in our DFT code, with a search for lower electronic states, 2 runs (112 to 152 atoms): 37 to 117 s each on 16 vCPUs (AMD EPYC, Intel Xeon).", "RPBE single point on a slab in our DFT code, with a search for lower electronic states, 2 runs (112 to 152 atoms): 37 to 48 s each on 16 vCPUs (AMD EPYC).", "searches for saddles and their ends with a learned potential, and not DFT (152 atoms): 28 s on one shared H100.", "rev-vdW-DF2 force constants of an adsorbate by finite differences in our DFT code, 7 runs (152 atoms): 829 to 3,003 s each on 16 vCPUs (AMD EPYC, Intel Xeon)."]}